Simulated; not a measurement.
{"formula": "TiCoBi", "space_group": "F-43m", "property": "phonon spectrum", "method": {"name": "harmonic phonons by finite displacements in r²SCAN", "program": "The DFT code for the forces and phonopy 4.13 for the interpolation, with our own scripts for the force constants and sums", "known_error": "In our tests of r²SCAN on insulators without moments, the highest optical frequency at Γ, without any longitudinal shift, was typically 1.3% from the measured one (91 crystals) and the entropy at 298 K 1.2% (62), with nine in ten within about 6 and 4%, but one soft polar mode was 30% too low."}, "notes": ["The force constants are from frozen waves at 8 distinct wavevectors, on a superlattice that is at least 16 Å across.", "The LO–TO splitting is from Born charges and ε∞ found by perturbation theory with r²SCAN.", "The optical frequencies at Γ are without the shift of the longitudinal modes.", "The sums over the modes are given whether or not the crystal survives to each temperature, and leave out anharmonicity and thermal expansion.", "An instability between the calculated wavevectors could be missed, as could a weak one to a uniform strain.", "The Debye temperature is that of a Debye spectrum with the same mean frequency, and can lie far from the usual one, which rests on the sound waves.", "The dispersion's lines are in the reciprocal axes of the conventional cell, and run from Γ up to the wave that doubles the primitive cell. A point with * is interpolated, which is least sure for the lowest branches, and can make a real mode imaginary. At ζ = 0 the longitudinal modes have their shift for that direction.", "The vibrations are calculated without spin–orbit coupling, which can shift them with such heavy atoms.", "The remaining notes are on the crystal's structure and ground state.", "r²SCAN puts the magnetic metals Cr, Fe and Co too low in energy beside many of their compounds, so one that has been made can seem unstable, most of all where that element is among its competing phases."], "caution": "The crystal's structure or ground state is in some doubt; see the notes after the results.", "values": {"has_imaginary_modes": false, "highest_frequency_cm-1": 299, "optical_frequencies_at_gamma_cm-1": [205, 205, 205, 239, 239, 239], "highest_longitudinal_frequency_at_gamma_cm-1": 299, "frequencies_at_zone_boundary_cm-1": {"X": [68, 68, 93, 216, 216, 239, 239, 250, 260], "L": [95, 95, 134, 203, 203, 219, 224, 224, 282]}, "dispersion_cm-1": {"(ζ, 0, 0)": {"ζ = 0": [0, 0, 0, 205, 205, 205, 239, 239, 299], "ζ = 1/4*": [30, 30, 68, 197, 208, 208, 238, 238, 297], "ζ = 1/2": [52, 52, 114, 190, 214, 214, 237, 237, 291], "ζ = 3/4*": [64, 64, 105, 216, 216, 220, 238, 238, 279], "ζ = 1": [68, 68, 93, 216, 216, 239, 239, 250, 260]}, "(ζ, ζ, 0)": {"ζ = 0": [0, 0, 0, 205, 205, 205, 239, 239, 299], "ζ = 1/4*": [46, 57, 84, 200, 203, 212, 234, 238, 295], "ζ = 1/2": [77, 93, 122, 195, 196, 226, 231, 244, 278], "ζ = 3/4*": [83, 84, 103, 207, 215, 226, 239, 250, 263], "ζ = 1": [68, 68, 93, 216, 216, 239, 239, 250, 260]}, "(ζ, ζ, ζ)": {"ζ = 0": [0, 0, 0, 205, 205, 205, 239, 239, 299], "ζ = 1/8*": [33, 33, 55, 204, 204, 207, 237, 237, 298], "ζ = 1/4": [63, 63, 99, 204, 204, 209, 233, 233, 294], "ζ = 3/8*": [86, 86, 126, 203, 203, 215, 227, 227, 287], "ζ = 1/2": [95, 95, 134, 203, 203, 219, 224, 224, 282]}}, "density_of_states": {"bin_width_cm-1": 20, "percent_of_modes": [0, 1, 2, 9, 13, 7, 2, 0, 0, 7, 20, 22, 7, 6, 5]}, "mean_frequency_cm-1": 183, "mean_frequency_by_element_cm-1": {"Ti": 218, "Co": 215, "Bi": 116}, "debye_temperature_of_the_mean_frequency_K": 351, "widest_gap_cm-1": 55, "branch_groups": [{"branches": 3, "range_cm-1": [0, 134], "kinetic_energy_percent": {"Bi": 81, "Co": 11}}, {"branches": 6, "range_cm-1": [189, 299], "kinetic_energy_percent": {"Ti": 46, "Co": 45}}], "zero_point_energy_meV_per_atom": 34.1, "vibrational_free_energy_meV_per_atom": {"50 K": 34, "100 K": 30, "200 K": 13, "298 K": -15, "600 K": -142, "1000 K": -371}, "vibrational_entropy_J_per_K_mol_atoms": {"50 K": 3.0, "100 K": 9.9, "200 K": 22.6, "298 K": 31.5, "600 K": 48.3, "1000 K": 60.9}, "isochoric_heat_capacity_J_per_K_mol_atoms": {"50 K": 6.0, "100 K": 14.4, "200 K": 21.3, "298 K": 23.2, "600 K": 24.5, "1000 K": 24.8}, "isochoric_specific_heat_at_298_K_J_per_g_K": 0.22, "mean_on_site_force_constant_N_per_m": {"Ti": 141, "Co": 171, "Bi": 204}, "rms_displacement_along_one_axis_at_298_K_Å": {"Ti": 0.074, "Co": 0.071, "Bi": 0.068}, "rms_displacement_along_one_axis_at_0_K_Å": {"Ti": 0.042, "Co": 0.039, "Bi": 0.029}}, "structure": {"cell": {"a": 5.987}, "sites": [["Ti", "4a", 0, 0, 0], ["Co", "4c", 0.25, 0.25, 0.25], ["Bi", "4b", 0.5, 0.5, 0.5]], "relaxed_in": "r²SCAN", "starting_structure": "a calculated one, made by putting other elements into a structure from the Materials Project or the Crystallography Open Database and relaxing it with the learned potential PET-OMat"}, "ground_state": {"method": "r²SCAN", "program": "dft", "energy_above_hull_meV_per_atom": 1, "magnetic_order": "none"}, "notes_on_the_results": {"notes": ["The zone's boundary is listed only where a wave doubles the cell. The softest mode there has 74% of its kinetic energy on Bi, 14% on Co and 12% on Ti, and moves the atoms mostly across the wavevector. Bi moves furthest.", "The remaining notes are on the crystal's structure and ground state.", "Spin–orbit coupling narrows the gap in r²SCAN little, if at all. In our tests on such compounds of Pb, Bi or Po, that gap was typically 20 to 30% narrower than HSE06's, which may itself be too wide."]}, "run_times": {"this_property": ["r²SCAN single point, 8 runs: from 6 s (3 atoms, 8×8×8 k-mesh) to 23 s (6 atoms, 256 k-points) on 4 vCPUs (AMD EPYC), summing to 2.1 min.", "r²SCAN single point, 16 runs (12 atoms, 128 k-points): 14 to 21 s each on 16 vCPUs (AMD EPYC), summing to 4.9 min.", "r²SCAN DFPT permittivity and Born charges with their ground state (3 atoms, 7×7×7 k-mesh, further k-points of its own for the field's response): 7 s on 4 vCPUs (AMD EPYC).", "phonopy, phonon spectrum and thermal properties from given force constants (3 atoms): 2 s on 4 vCPUs (AMD EPYC).", "phonopy, phonon density of states from given force constants (3 atoms): 2 s on 4 vCPUs (AMD EPYC).", "phonopy, phonon dispersion from given force constants (3 atoms): 2 s on 4 vCPUs (AMD EPYC).", "Together these used 88 vCPU-minutes."]}}